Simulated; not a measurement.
{"material": "amorphous SiO₂/largely crystalline HfO₂ with an oxide layer of 50% Ba and 50% In, at 3.6×10¹⁴ cations/cm²", "family": "thinner and thicker dipole layers between amorphous silica and largely crystalline hafnia", "design": {"dopant": "Ba", "codopant": "In", "share": 50, "cations": 4}, "added_cations_1e14_per_cm2": {"Ba": 1.81, "In": 1.81}, "method": "Learned potentials made this structure. NEP89 quenched the two films, and PET-MAD relaxed them, and then, with every mass set to 25 u, melted the middle of the stack at 5000 K, held it at 3200 K for 4.5 ps, cooled it to 1400 K in 9 ps and then to 100 K, and relaxed it. r²SCAN at 500 eV (PAW, Γ point, dipole correction) then relaxed it for up to 12 steps, towards 0.12 eV/Å. Atoms tagged 0 stayed where the potentials put them, and those tagged 2 moved as one body. The undoped stacks' and crystalline oxides' values were calculated beforehand in the DFT code, with the same PAW files. A threshold shift is the vacuum step of a blank, which is the same stack with a layer of HfO₂, less this stack's. The blank's layer has as many cations as this one. What HSE06 adds to the blank is taken from a blank with eight. No cell was tested for whether bonds still join the silica to the hafnia.", "check_against_measurements": "At this dose the method failed its check. With La, Al and Y, mean shifts from the blank were 0.165 V off, where predicting no shift gives 0.166, though the three came out in the measured order. From the stack with no layer, which wasn't the check's zero, they were 0.05 V off. The measured values were interpolated or scaled from other doses, and the other elements and quantities are unchecked at this one. No measured shift was compared for Ba. No measured shift was compared for In.", "limits": "There is no silicon channel, gate metal or fixed charge, and the layer was put at the interface by hand. The potentials have no explicit long-range electrostatics. PET-MAD's energies favour large dipoles more than r²SCAN's do, so it probably exaggerates differences between layers. The slab's free faces can set its gap. The melt's height is fixed by an assumed volume for each oxide, which the added thickness mostly repeats.", "note": "This is one small glass. Its step scatters from glass to glass by 0.6 to 1.2 V, depending on the layer, so only the mean of many is a prediction. A state's shares are as the DFT code divides it among the atoms, and another division would give other shares.", "zero_of_the_shifts": "The blank only adds HfO₂ to HfO₂, which should shift nothing, yet its vacuum step lies 0.21 ± 0.05 V from that of the stack with no layer, for an unknown cause. So the zero of these shifts is unsure by about that much, and those from the blank were mostly more negative than the measured ones.", "threshold_shift_of_all_cells_V": {"mean": -0.468, "standard_error": 0.082, "cells": 128, "mean_from_the_stack_with_no_layer": -0.255}, "r2SCAN": {"vacuum_step_hafnia_less_silica_eV": -1.682, "slab_gap_eV": 2.94, "highest_filled_state_shares": {"Si": 0.04, "O": 0.92, "Hf": 0.0, "Ba": 0.03, "In": 0.0}, "lowest_empty_state_shares": {"Si": 0.02, "O": 0.53, "Hf": 0.08, "Ba": 0.01, "In": 0.36}, "threshold_shift_V": -0.125, "largest_force_left_eV_per_angstrom": 0.117, "dopants": {"Ba": {"effective_coordination_number": 4.67, "oxygen_bond_angstrom": 2.687, "share_of_its_oxygens_on_Si": 0.7, "share_of_its_oxygens_on_Hf": 0.4}, "In": {"effective_coordination_number": 5.27, "oxygen_bond_angstrom": 2.152, "share_of_its_oxygens_on_Si": 0.2, "share_of_its_oxygens_on_Hf": 0.8}}, "Si_O_Si_bridges": 46, "oxygens_on_one_Si": 5, "O_O_bonds": 0}, "structure_from_the_learned_potentials": {"cell_angstrom": [10.5, 10.5, 28.0], "elements": "Si O O Si O O Si O O O O O O O O O O O Si Si O Si O O O O Si Si O O Si O O Si Si O Si O Si Si O O O O Si Si O O O O O O O Si Si O O O Si Si Si O O Si O O O Si O O O Si O Hf Hf O Hf O O O Hf O O Hf O O O O O O Hf Hf Hf O O O O Hf O Hf Hf O O Hf Hf O O Hf O Hf Hf O Hf O Hf O Hf O O O O O Hf O O Hf O O O Hf O O O O O O O O O O O Hf O Hf O O O Ba Ba In In O O", "tags": "110110010111001001101111011001000100010100000111100100100011011010001010111222122112212221121211222211121221122221121111221122121121211221221112111111111", "positions_angstrom": [[3.937, 9.849, 11.531], [3.514, 6.794, 9.787], [6.627, 9.704, 5.486], [8.037, 9.259, 13.899], [7.86, 6.691, 11.932], [6.718, 4.893, 7.68], [4.509, 2.993, 8.393], [5.887, 2.926, 9.224], [7.6, 8.615, 7.777], [0.872, 1.446, 13.129], [5.259, 6.054, 11.577], [6.916, 10.113, 10.04], [5.556, 5.339, 5.342], [1.045, 4.351, 6.003], [3.991, 9.754, 9.925], [8.348, 3.036, 8.343], [1.243, 9.675, 5.617], [7.344, 4.868, 10.226], [0.974, 6.1, 11.246], [0.204, 8.68, 6.393], [5.277, 0.038, 12.064], [6.806, 0.361, 11.523], [3.859, 8.284, 12.043], [0.78, 7.452, 10.339], [4.457, 6.346, 7.462], [7.161, 1.888, 11.589], [3.811, 6.806, 11.37], [7.862, 9.688, 6.562], [9.864, 2.401, 6.306], [0.881, 4.671, 10.462], [4.021, 10.445, 8.502], [7.293, 3.114, 5.894], [2.915, 6.08, 5.369], [0.991, 3.086, 9.99], [3.371, 5.82, 8.525], [4.822, 3.277, 6.813], [7.117, 3.914, 8.923], [2.215, 2.182, 10.65], [1.555, 5.878, 6.259], [6.744, 6.255, 10.878], [3.652, 4.265, 8.942], [3.831, 10.454, 5.382], [1.917, 5.953, 7.84], [3.85, 1.557, 8.592], [6.113, 4.17, 6.341], [1.272, 1.026, 11.461], [6.638, 7.472, 9.836], [10.355, 6.044, 12.456], [2.587, 0.044, 12.082], [1.891, 1.73, 6.235], [5.171, 9.845, 7.521], [10.416, 5.743, 17.079], [8.015, 0.734, 7.051], [0.844, 2.901, 6.739], [8.97, 6.655, 13.096], [9.223, 9.119, 5.884], [2.683, 10.059, 7.667], [0.941, 3.118, 8.353], [0.144, 8.859, 9.673], [7.543, 8.76, 9.4], [2.395, 0.167, 6.18], [2.445, 6.147, 12.002], [7.84, 10.061, 12.522], [8.362, 2.306, 6.872], [0.682, 10.169, 10.516], [4.749, 7.971, 5.463], [0.517, 7.113, 6.001], [4.431, 6.442, 5.848], [9.062, 8.653, 9.949], [0.293, 8.938, 8.0], [10.408, 2.148, 10.808], [5.069, 9.499, 5.922], [7.476, 8.323, 16.794], [6.632, 2.034, 18.434], [9.089, 0.236, 16.908], [3.75, 9.02, 20.838], [4.867, 7.272, 21.127], [6.232, 0.269, 22.599], [7.731, 3.814, 18.722], [3.748, 5.526, 20.839], [4.865, 0.271, 21.124], [2.962, 3.464, 15.182], [6.73, 8.353, 14.175], [7.531, 9.014, 22.228], [3.75, 2.023, 20.837], [10.379, 7.303, 19.067], [9.0, 5.518, 20.839], [6.276, 2.015, 20.641], [8.675, 0.265, 22.65], [10.316, 3.4, 15.385], [9.035, 7.247, 17.539], [2.282, 9.019, 22.232], [4.005, 3.774, 16.841], [3.426, 3.773, 22.651], [7.612, 0.126, 18.322], [5.276, 2.015, 16.881], [8.675, 3.763, 22.649], [4.865, 3.774, 21.125], [8.68, 7.267, 22.656], [7.527, 2.014, 22.226], [3.887, 0.419, 17.179], [5.307, 5.758, 16.581], [5.144, 3.872, 18.814], [2.279, 2.021, 22.227], [6.52, 5.472, 18.553], [0.983, 3.772, 22.601], [9.002, 9.014, 20.838], [1.213, 8.944, 18.422], [2.343, 7.33, 18.959], [10.119, 7.266, 21.13], [10.115, 3.766, 21.126], [1.03, 9.01, 20.648], [7.53, 5.516, 22.228], [10.321, 0.223, 18.978], [6.375, 8.963, 18.472], [3.431, 7.274, 22.658], [1.142, 1.746, 18.545], [7.908, 5.543, 16.903], [8.614, 10.303, 15.019], [5.184, 0.359, 18.983], [6.278, 9.013, 20.644], [6.238, 7.267, 22.601], [1.461, 2.195, 15.003], [2.818, 5.258, 17.469], [6.233, 3.77, 22.599], [2.279, 5.522, 22.231], [10.138, 8.923, 17.035], [1.026, 2.015, 20.643], [8.228, 2.143, 16.947], [1.237, 5.675, 18.58], [6.278, 5.517, 20.643], [4.891, 9.152, 17.057], [1.028, 5.515, 20.645], [0.148, 3.659, 18.689], [9.32, 8.171, 13.645], [3.426, 0.273, 22.65], [8.999, 2.014, 20.835], [2.81, 2.459, 17.736], [0.988, 7.266, 22.606], [0.984, 0.271, 22.6], [7.69, 7.188, 19.009], [9.281, 3.926, 17.029], [5.174, 7.199, 18.963], [10.116, 0.266, 21.126], [0.384, 1.28, 16.685], [2.255, 8.505, 16.662], [2.745, 0.657, 15.522], [1.534, 9.14, 14.305], [8.913, 2.988, 12.771], [3.778, 7.261, 17.357], [6.801, 6.727, 15.383], [2.418, 0.085, 18.555], [8.336, 5.733, 14.256]]}, "structure_after_r2SCAN": {"cell_angstrom": [10.5, 10.5, 28.0], "elements": "Si O O Si O O Si O O O O O O O O O O O Si Si O Si O O O O Si Si O O Si O O Si Si O Si O Si Si O O O O Si Si O O O O O O O Si Si O O O Si Si Si O O Si O O O Si O O O Si O Hf Hf O Hf O O O Hf O O Hf O O O O O O Hf Hf Hf O O O O Hf O Hf Hf O O Hf Hf O O Hf O Hf Hf O Hf O Hf O Hf O O O O O Hf O O Hf O O O Hf O O O O O O O O O O O Hf O Hf O O O Ba Ba In In O O", "tags": "110110010111001001101111011001000100010100000111100100100011011010001010111222122112212221121211222211121221122221121111221122121121211221221112111111111", "positions_angstrom": [[3.965, 9.82, 11.5], [3.521, 6.783, 9.792], [6.627, 9.704, 5.486], [7.923, 8.996, 13.722], [7.953, 6.685, 11.775], [6.718, 4.893, 7.68], [4.509, 2.993, 8.393], [5.885, 2.929, 9.224], [7.6, 8.615, 7.777], [0.772, 1.211, 12.978], [5.291, 6.027, 11.578], [6.895, 10.102, 9.957], [5.556, 5.339, 5.342], [1.045, 4.351, 6.003], [4.017, 9.708, 9.898], [8.348, 3.036, 8.343], [1.243, 9.675, 5.617], [7.341, 4.849, 10.217], [1.03, 6.037, 11.2], [0.204, 8.68, 6.393], [5.295, 0.012, 12.036], [6.82, 0.282, 11.465], [3.893, 8.258, 12.036], [0.78, 7.391, 10.315], [4.457, 6.346, 7.462], [7.209, 1.79, 11.577], [3.852, 6.786, 11.363], [7.862, 9.688, 6.562], [9.864, 2.401, 6.306], [0.975, 4.608, 10.446], [4.021, 10.445, 8.502], [7.293, 3.114, 5.894], [2.915, 6.08, 5.369], [1.017, 3.026, 9.968], [3.371, 5.82, 8.525], [4.822, 3.277, 6.813], [7.117, 3.914, 8.923], [2.221, 2.098, 10.613], [1.555, 5.878, 6.259], [6.751, 6.241, 10.833], [3.652, 4.265, 8.942], [3.831, 10.454, 5.382], [1.917, 5.953, 7.84], [3.85, 1.557, 8.592], [6.113, 4.17, 6.341], [1.257, 0.916, 11.363], [6.589, 7.459, 9.802], [10.43, 5.949, 12.411], [2.595, -0.02, 11.998], [1.891, 1.73, 6.235], [5.171, 9.845, 7.521], [10.413, 5.272, 16.735], [8.015, 0.734, 7.051], [0.844, 2.901, 6.739], [9.0, 6.498, 12.961], [9.223, 9.119, 5.884], [2.683, 10.059, 7.667], [0.941, 3.118, 8.353], [0.12, 8.788, 9.643], [7.527, 8.731, 9.383], [2.395, 0.167, 6.18], [2.476, 6.149, 12.007], [7.817, 9.839, 12.362], [8.362, 2.306, 6.872], [0.668, 10.085, 10.47], [4.749, 7.971, 5.463], [0.517, 7.113, 6.001], [4.431, 6.442, 5.848], [9.044, 8.582, 9.93], [0.293, 8.938, 8.0], [10.411, 2.082, 10.716], [5.069, 9.499, 5.922], [7.431, 7.827, 16.453], [6.625, 1.574, 18.092], [9.1, -0.186, 16.678], [3.762, 8.52, 20.467], [4.88, 6.771, 20.756], [6.245, -0.232, 22.228], [7.744, 3.352, 18.442], [3.761, 5.025, 20.468], [4.877, -0.23, 20.753], [3.024, 3.046, 14.796], [6.632, 8.04, 13.889], [7.543, 8.514, 21.857], [3.762, 1.522, 20.466], [10.38, 6.823, 18.69], [9.013, 5.017, 20.468], [6.289, 1.514, 20.27], [8.687, -0.236, 22.279], [10.33, 2.993, 15.142], [9.03, 6.767, 17.166], [2.294, 8.518, 21.861], [4.056, 3.314, 16.444], [3.438, 3.272, 22.28], [7.609, -0.357, 18.041], [5.296, 1.546, 16.504], [8.687, 3.263, 22.278], [4.877, 3.273, 20.754], [8.692, 6.766, 22.285], [7.54, 1.514, 21.854], [3.916, -0.04, 16.794], [5.278, 5.267, 16.196], [5.166, 3.362, 18.445], [2.292, 1.52, 21.856], [6.531, 4.994, 18.2], [0.996, 3.271, 22.23], [9.014, 8.514, 20.467], [1.209, 8.449, 18.043], [2.35, 6.848, 18.606], [10.131, 6.766, 20.759], [10.127, 3.266, 20.754], [1.043, 8.509, 20.277], [7.542, 5.015, 21.857], [10.346, -0.26, 18.624], [6.358, 8.487, 18.111], [3.444, 6.773, 22.287], [1.198, 1.258, 18.199], [7.888, 5.046, 16.565], [8.387, 10.021, 14.877], [5.176, -0.122, 18.607], [6.29, 8.512, 20.273], [6.25, 6.766, 22.23], [1.494, 1.798, 14.784], [2.835, 4.744, 17.151], [6.246, 3.269, 22.228], [2.292, 5.021, 21.86], [10.096, 8.463, 16.679], [1.039, 1.514, 20.272], [8.217, 1.699, 16.681], [1.246, 5.196, 18.22], [6.29, 5.016, 20.272], [4.859, 8.663, 16.692], [1.04, 5.014, 20.274], [0.174, 3.185, 18.371], [9.28, 7.984, 13.584], [3.438, -0.228, 22.278], [9.012, 1.513, 20.464], [2.799, 1.988, 17.289], [1.0, 6.765, 22.235], [0.996, -0.23, 22.229], [7.7, 6.705, 18.652], [9.274, 3.468, 16.774], [5.171, 6.706, 18.587], [10.128, -0.235, 20.755], [0.381, 0.845, 16.381], [2.193, 7.946, 16.29], [2.727, 0.176, 15.181], [1.546, 8.678, 13.954], [8.974, 2.892, 12.723], [3.76, 6.763, 16.992], [6.705, 6.355, 15.05], [2.432, -0.408, 18.154], [8.343, 5.472, 14.007]]}, "run_times": ["melt and quench of 2 cells with the learned potential PET-MAD, 64 runs (153 atoms): 2,117 to 4,718 s each on 4 vCPUs (AMD EPYC, Intel Xeon).", "r²SCAN relaxation, 128 runs (153 atoms): 93 to 873 s each on 16 vCPUs (AMD EPYC, Intel Xeon).", "HSE06 single point, 4 runs (153 atoms): 339 to 853 s each on 16 vCPUs (AMD EPYC, Intel Xeon)."]}